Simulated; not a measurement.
{"formula": "Zr6IrAs2", "space_group": "P-62m", "property": "Mössbauer parameters", "of": {"nucleus": "193Ir"}, "method": {"name": "r²SCAN", "program": "dft", "known_error": "These runs use's own PAW data, which differ from the ground state's."}, "notes": ["Spin–orbit coupling is left out, which can move the gradients at and beside Ir. In our tests it moved some heavy elements' by next to nothing, and Bi's in Bi₂Se₃ by over half."], "values": {"sites": {"Ir": {"isomer_shift_mm_per_s": 2.83, "quadrupole_splitting_mm_per_s": 6.43, "Vzz_1e21_V_per_m2": 41.7, "asymmetry": 0, "Vzz_axis": "along c"}}}, "structure": {"cell": {"a": 7.584, "c": 3.624}, "sites": [["Zr", "3f", 0.4137, 0, 0], ["Zr", "3g", 0.7435, 0, 0.5], ["Ir", "1a", 0, 0, 0], ["As", "2d", "1/3", "2/3", 0.5]], "relaxed_in": "r²SCAN", "starting_structure": "a calculated one from the Alexandria database"}, "ground_state": {"method": "r²SCAN", "program": "dft", "energy_above_hull_meV_per_atom": 19, "magnetic_order": "none"}, "notes_on_the_results": {"notes": ["The parameters are for atoms at rest. Velocities are for the γ ray of 73 keV. The splitting has the sign of eQVzz, for the ground level's tabulated quadrupole moment Q of +751 mb (Stone, IAEA, INDC(NDS)-0833, 2021).", "By Löwdin's projections in the DFT code, Ir's d orbitals hold 7.90 electrons, and dxy + dx²−y² − (dxz + dyz)/2 − dz² is +0.05, with z along the axis of Vzz. These counts move charge from anions to cations, so they compare only between sites with like neighbours, and to about 0.03 electron. A positive imbalance makes Vzz more positive, but uneven p orbitals, which aren't counted, often outweigh it.", "The isomer shift is against Ir metal, from the density at the nucleus by a straight line that is fitted to the measured shifts of 7 sites. So few sites make the known error itself unsure, and five of them are complex ions, which we calculated in salts of our own choice."]}, "run_times": {"this_property": ["r²SCAN single point with electric field gradients (9 atoms, 2,783 k-points): 3.3 min on 4 vCPUs (Intel Xeon).", "r²SCAN single point with electric field gradients on a coarser k-mesh as a check (9 atoms, 1,458 k-points): 60 s on 4 vCPUs (Intel Xeon).", "r²SCAN single point (9 atoms, 686 k-points): 31 s on 4 vCPUs (AMD EPYC).", "Together these used 19 vCPU-minutes."]}}